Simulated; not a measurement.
{"title": "NH₃ forming from NH₂ and a neighbouring NH, on bare tetragonal W₂N(001), of the β-Mo₂N type (after 3 HBr)", "sort": "an anion's removal by a neighbour's proton", "process": "chemical etching, by neutral molecules or atoms in a vacuum, with no ions, light or solvent", "equation": "*NH₂ + *NH → *N + NH₃(g)", "notation": "A star marks an atom that is bound to the rest of the solid, a dot a dangling bond, and (g) one molecule or atom in the gas.", "surface": "bare tetragonal W₂N(001), of the β-Mo₂N type. The surface had already been through *W + *N + HBr(g) → *W–Br + *N–H. Then came *W + *NH + HBr(g) → *W–Br + *NH–H. Then came *W + *N + HBr(g) → *W–Br + *N–H. Each earlier step gave the lowest such product that a search found, whatever its barrier. Their halogens were then tried in other places nearby, which gave no form over 0.1 eV lower.", "series": [{"series": "An anion takes a neighbour's proton and leaves (the earlier steps: 3 × HBr)", "what_changes": "the surface and its site", "here": "bare tetragonal W₂N(001), of the β-Mo₂N type; NH₂"}], "method": {"slab": "The slab was cut from the bulk crystal, with 4 atomic layers. The lowest 2 are held at the bulk's places. The best arrangements from annealing with the learned potential PET-MAD-S were at most 0.01 eV lower in DFT. For this record DFT relaxed all but the 48 held atoms of the slab's 102 (W₆₄N₃₂H₃Br₃), in a periodic cell of 12.10 by 12.10 Å at 90° (1.46 nm²) that is 22.5 Å high.", "dft": "Plane-wave PAW DFT, with a cutoff of 510 eV (around which the plane waves fade out), a 3×3 mesh of k-points centred on Γ, Gaussian smearing of 0.2 eV and a dipole correction. Each gas is one molecule in a box, at the same cutoff. Structures were converged on r²SCAN+rVV10's own forces, to 0.03 eV/Å unless a doubt says otherwise, by our optimiser, in which a learned potential only chooses the next point. Each energy is then a single point with a search for lower electronic states, magnetic ones included. The values in rev-vdW-DF2 and RPBE are such single points on r²SCAN+rVV10's structures, and not those methods' own minima or saddles. RPBE has no dispersion term, so can put a state that dispersion binds, as it does a large adsorbed molecule, far too high.", "search": "Paths were searched with the potential PET-MAD (PET-MAD-S 1.6, learned from r²SCAN without spin), with D3(BJ) added. From 1 choice of reacting atoms it relaxed 95 poses with the bonds half made, tried to climb from 1 of them to saddles, and drove the bonds from 10 other starts, and found 11 paths, repeats included. 3 of the lowest paths were then tried in DFT. Each saddle has a negative curvature in DFT, and was followed down on both sides. A lower path, or another reaction altogether, may exist. Beside those counts, a second search from 23 new starts, with another learned potential, offered DFT two further paths. The lowest product was also sought by a second search, from new starts. ", "zero_point_terms": "They are harmonic, from the vibrations of 13 atoms at and around the reacting bonds, with all the others held.", "warnings": "The optimiser's points go through the program's interface for dynamics, which can warn of a trajectory's energy whenever the search jumps to an unrelated structure. A real change of electronic state at a given structure shows against its single point, and is then listed as a doubt."}, "known_errors": ["This sort of step hasn't been checked against measurements. Where 17 saddles from the same search were set against experiments, mostly for small molecules on silicon and metals, r²SCAN+rVV10's energy from the gas was off by 0.38 eV on average (70% of their mean size), and too low in 16. In a related check of 14 measured bonds of H, O, Cl and I atoms to metals, r²SCAN+rVV10 overbound by a mean 12% (28% in the four with a halogen), where RPBE erred by 5%.", "In a random 44 steps with a whole barrier, a harder search from another seed moved that by a mean 0.04 eV (3%), and lowered no highest saddle by over 0.05 eV, but in two it found only a barrier 0.3 or 0.5 eV (5 or 48%) higher. Of eight with a partial or stray path, it lowered one by 1.05 eV (75% of those barriers' mean). Of 11 with no barrier, it gave a saddle in one. ", "Energies are electronic ones, extrapolated to no smearing, with no zero-point, thermal or entropy terms and no spin–orbit coupling. They hold for this slab and coverage, and the slab's size wasn't varied for this case.", "A surface that earlier steps prepared may not be in its lowest form. "], "doubts": ["This ordered crystal is a model of the cubic phase, whose N atoms are disordered.", "Some of these results are doubtful; see the notes after them."], "reacting_bonds": {"mechanism_searched": "A proton moves from NH to NH₂, which leaves as NH₃.", "site_and_mechanism": "directly", "bonds_to_form": ["N81–H102"], "bonds_to_break": ["N84–H102"], "bonds_free_to_break_or_stay": ["N81–W80", "N81–W94"]}, "outcome": "One saddle was found on the path. The step's largest rise is from the surface before the step to the products apart. ", "values": [{"quantity": "barrier", "definition": "The energy of the saddle less that of the surface before the step.", "eV": {"r²SCAN+rVV10": 1.97, "rev-vdW-DF2": 1.94, "RPBE": 1.92}, "agreement": "The slab's 2 methods with dispersion span 0.03 eV, or 2% of r²SCAN+rVV10's value.", "zero_point_term_to_add_eV": {"r²SCAN+rVV10": -0.15}}, {"quantity": "reverse barrier", "definition": "The energy of the saddle less that of the path's end.", "eV": {"r²SCAN+rVV10": 1.41, "rev-vdW-DF2": 1.4, "RPBE": 1.35}, "agreement": "The slab's 2 methods with dispersion span 0.01 eV, or 1% of r²SCAN+rVV10's value.", "zero_point_term_to_add_eV": {"r²SCAN+rVV10": -0.19}}, {"quantity": "largest rise", "definition": "Each method's own largest rise from one state to a later one, between the reactants and the products, among the states that it calculated. In r²SCAN+rVV10 it's from the surface before the step to the products apart. In r²SCAN+rVV10 its surface after the step lies 0.27 eV above the lowest product found, so a better way to the gas may need up to that much less.", "eV": {"r²SCAN+rVV10": 2.21, "rev-vdW-DF2": 2.05, "RPBE": 1.92}, "agreement": "The slab's 2 methods with dispersion span 0.16 eV, or 7% of r²SCAN+rVV10's value.", "zero_point_term_to_add_eV": {"r²SCAN+rVV10": -0.1}}, {"quantity": "reaction energy", "definition": "The energy of the products apart less that of the surface before the step. It's negative where the step releases energy. The surface after was relaxed from this path's end, and may not be in its lowest form.", "eV": {"r²SCAN+rVV10": 2.21, "rev-vdW-DF2": 2.05, "RPBE": 1.46}, "agreement": "The slab's 2 methods with dispersion agree on the sign, and span 0.16 eV, or 7% of r²SCAN+rVV10's value. RPBE, without dispersion, has the same sign as r²SCAN+rVV10.", "zero_point_term_to_add_eV": {"r²SCAN+rVV10": -0.1}}, {"quantity": "reaction energy to the lowest product found", "definition": "The same equation's energy, to the lowest product of a separate search over sites and conformers, which a learned potential proposed and DFT relaxed. No path to that product is given. This case's series take this value. Its route or site: directly. In it W80 is bonded to N84, W56, W65, Br97, W72 and W93; N84 is bonded to W89, W96, W75, W51 and W80; W94 is bonded to N57, N82, Br97 and W77. The lowest product also has W51–N84, W78–Br101, W80–Br97 and W94–Br97 formed, and W78–Br97, W79–Br101 and W95–Br97 parted, which its energy includes.", "eV": {"r²SCAN+rVV10": 1.94, "rev-vdW-DF2": 1.78, "RPBE": 1.16}, "agreement": "The slab's 2 methods with dispersion agree on the sign, and span 0.16 eV, or 8% of r²SCAN+rVV10's value. RPBE, without dispersion, has the same sign as r²SCAN+rVV10."}, {"quantity": "reaction energy before anything leaves", "definition": "The energy of the path's end less that of the surface before the step.", "eV": {"r²SCAN+rVV10": 0.55, "rev-vdW-DF2": 0.54, "RPBE": 0.57}, "agreement": "The slab's 2 methods with dispersion agree on the sign, and span 0.01 eV, or 2% of r²SCAN+rVV10's value. RPBE, without dispersion, has the same sign as r²SCAN+rVV10.", "zero_point_term_to_add_eV": {"r²SCAN+rVV10": 0.03}}, {"quantity": "desorption energy of what leaves", "definition": "The energy of the products apart less that of the path's end. It includes the surface's relaxation afterwards, and no barrier to it was searched for. In r²SCAN+rVV10 its surface after the step lies 0.27 eV above the lowest product found, so a better way to the gas may need up to that much less.", "eV": {"r²SCAN+rVV10": 1.65, "rev-vdW-DF2": 1.51, "RPBE": 0.89}, "agreement": "The slab's 2 methods with dispersion agree on the sign, and span 0.14 eV, or 8% of r²SCAN+rVV10's value. RPBE, without dispersion, has the same sign as r²SCAN+rVV10.", "zero_point_term_to_add_eV": {"r²SCAN+rVV10": -0.13}}], "rate_constants": {"about": "log₁₀ of rates in s⁻¹ over one saddle at one site, by harmonic transition-state theory. Each takes its method's energies, and r²SCAN+rVV10's quantum vibrations of the atoms that the zero-point terms cover, with those under 50 cm⁻¹ raised to that. The spread is that of the methods with dispersion. It isn't the whole error, since tunnelling, other paths, anharmonic motion and the other atoms' entropy are left out. None is given where a barrier is too low for the theory, or from a molecule that the method binds by under 3kT. They haven't been checked against measurements, and aren't rates of growth or etching.", "tables": [{"of": "From the surface before the step over the saddle. The products lie above this saddle, so the whole step can be far slower.", "rates": [{"celsius": 25, "log10_per_second": {"r²SCAN+rVV10": -17.7, "rev-vdW-DF2": -17.3, "RPBE": -16.8}, "spread_in_decades": 0.4}, {"celsius": 250, "log10_per_second": {"r²SCAN+rVV10": -4.3, "rev-vdW-DF2": -4.0, "RPBE": -3.8}, "spread_in_decades": 0.3}, {"celsius": 600, "log10_per_second": {"r²SCAN+rVV10": 2.9, "rev-vdW-DF2": 3.1, "RPBE": 3.2}, "spread_in_decades": 0.2}]}, {"of": "Backwards from the path's end over the saddle.", "rates": [{"celsius": 25, "log10_per_second": {"r²SCAN+rVV10": -7.9, "rev-vdW-DF2": -7.6, "RPBE": -6.8}, "spread_in_decades": 0.3}, {"celsius": 250, "log10_per_second": {"r²SCAN+rVV10": 1.2, "rev-vdW-DF2": 1.3, "RPBE": 1.8}, "spread_in_decades": 0.1}, {"celsius": 600, "log10_per_second": {"r²SCAN+rVV10": 6.1, "rev-vdW-DF2": 6.2, "RPBE": 6.5}, "spread_in_decades": 0.1}]}]}, "notes": ["In rev-vdW-DF2 the atoms' moments differ much from r²SCAN+rVV10's in the surface before the step, the saddle, the path's end and the surface after the step.", "In RPBE the atoms' moments differ much from r²SCAN+rVV10's in the surface before the step, the saddle, the path's end and the surface after the step."], "states": {"about": "All of these are r²SCAN+rVV10's, unless a key names another method. An atom's number is its place in the cell, and a bonded neighbour is any atom within about 1.3 times the sum of the covalent radii, which at a saddle can be a mere contact. Energies count from the surface before the step, with any arriving gas far away. An imaginary wavenumber is from DFT's curvature along a direction that the optimiser's model gave, so its size is a lower limit. Stiff vibrations are the harmonic ones above 1300 cm⁻¹, of the atoms around the reacting bonds alone. Atoms' moments are Hirshfeld's. Where a molecule has no bound empty level, its LUMO is a state of its box. A d band's centre is taken from 10 eV below the Fermi level to 5 eV above. The dipole is the whole cell's, and is positive where its positive end is on top.", "in_order": [{"state": "the surface before the step", "is": "a minimum", "energy_eV": 0.0, "lengths_Å": {"N81–H102": 3.33, "N84–H102": 1.03, "N81–W80": 2.18, "N81–W94": 2.17}, "stiff_vibrations_per_cm": [1521, 3335, 3381, 3496], "bonded_neighbours_Å": {"W80": "N81 2.18, N84 2.43, W65 2.60, W56 2.73, W72 2.76, W51 2.80, W93 3.36", "N81": "H98 1.02, H100 1.02, W94 2.17, W80 2.18", "N84": "H102 1.03, W89 2.17, W96 2.17, W75 2.27, W80 2.43", "W94": "N57 2.02, N82 2.10, N81 2.17, W77 3.20", "H102": "N84 1.03"}, "bader_charges_e": {"W80": 0.62, "N81": -1.31, "N84": -1.42, "W94": 1.13, "H102": 0.36}, "moments_muB": {"cell": -0.19, "W80": 0.0, "N81": 0.0, "N84": 0.0, "W94": -0.02, "H102": 0.0}, "work_function_eV": 3.92, "d_band_centres_from_the_fermi_level_eV": {"W80": -0.38, "W94": -0.54}, "cell's_moment_by_method_muB": {"r²SCAN+rVV10": 0.2, "rev-vdW-DF2": 0.0, "RPBE": 0.0}, "dipole_e_Å": 0.4}, {"state": "the path's start", "is": "a minimum", "energy_eV": 0.0, "lengths_Å": {"N81–H102": 3.33, "N84–H102": 1.03, "N81–W80": 2.18, "N81–W94": 2.17}}, {"state": "the saddle", "is": "a saddle", "energy_eV": 1.97, "lengths_Å": {"N81–H102": 1.41, "N84–H102": 1.23, "N81–W80": 2.11, "N81–W94": 3.7}, "angles_deg": {"N84–H102–N81": 139, "W80–N81–H102": 83, "W94–N81–H102": 127}, "imaginary_wavenumber_per_cm": 1450, "stiff_vibrations_per_cm": [1339, 1478, 1545, 3453, 3545], "bonded_neighbours_Å": {"W80": "N81 2.11, N84 2.47, W65 2.66, W72 2.72, W51 2.75, W56 2.78, W94 3.36, W93 3.37", "N81": "H98 1.01, H100 1.02, W80 2.11", "N84": "H102 1.23, W75 2.13, W89 2.13, W96 2.18, W80 2.47", "W94": "N57 2.02, N82 2.07, W49 2.64, W73 2.87, W56 3.03, W77 3.24, W80 3.36", "H102": "N84 1.23"}, "bader_charges_e": {"W80": 0.62, "N81": -1.25, "N84": -1.47, "W94": 0.77, "H102": 0.48}, "moments_muB": {"cell": -0.55, "W80": -0.02, "N81": -0.01, "N84": 0.0, "W94": -0.13, "H102": 0.0}, "work_function_eV": 4.07, "dipole_e_Å": 0.28}, {"state": "the path's end", "is": "a minimum", "energy_eV": 0.55, "lengths_Å": {"N81–H102": 1.02, "N84–H102": 3.0, "N81–W80": 2.22, "N81–W94": 3.6}, "stiff_vibrations_per_cm": [1605, 1628, 3352, 3441, 3507], "bonded_neighbours_Å": {"W80": "N81 2.22, N84 2.29, W56 2.63, W65 2.67, W72 2.71, W94 3.15, W93 3.17", "N81": "H98 1.02, H100 1.02, H102 1.02, W80 2.22", "N84": "W89 2.10, W96 2.11, W75 2.17, W51 2.23, W80 2.29", "W94": "N57 2.01, N82 2.08, W49 2.66, W73 2.82, W56 3.01, W80 3.15, W77 3.30", "H102": "N81 1.02"}, "bader_charges_e": {"W80": 0.57, "N81": -1.17, "N84": -1.56, "W94": 0.72, "H102": 0.41}, "moments_muB": {"cell": -0.19, "W80": 0.01, "N81": 0.0, "N84": 0.0, "W94": -0.03, "H102": 0.0}, "work_function_eV": 3.9, "dipole_e_Å": 0.43, "other_bonds_since_the_reactants": "W51–N84 formed"}, {"state": "the surface after the step", "is": "a minimum", "bonded_neighbours_Å": {"W80": "N84 2.27, 8 W at 2.62 to 3.17", "N84": "W89 2.09, W96 2.10, W75 2.19, W51 2.24, W80 2.27", "W94": "N57 2.01, N82 2.11, W49 2.70, W73 2.83, W56 2.98, W80 3.07, W77 3.25"}, "bader_charges_e": {"W80": 0.3, "N84": -1.56, "W94": 0.74}, "moments_muB": {"cell": -0.17, "W80": 0.0, "N84": 0.0, "W94": -0.02}, "work_function_eV": 4.21, "cell's_moment_by_method_muB": {"r²SCAN+rVV10": 0.2, "rev-vdW-DF2": 0.0, "RPBE": 0.0}, "dipole_e_Å": 0.18, "other_bonds_since_the_reactants": "W51–N84 formed"}, {"state": "the leaving gas", "is": "a molecule of NH₃", "lengths_Å": {"N81–H102": 1.01}, "stiff_vibrations_per_cm": [1669, 1669, 3474, 3591, 3592], "bonded_neighbours_Å": {"N81": "H98 1.01, H102 1.01, H100 1.01", "H102": "N81 1.01"}, "bader_charges_e": {"N81": -1.05, "H102": 0.35}, "homo_lumo_gap_eV": {"r²SCAN+rVV10": 6.23}}]}, "structures": {"about": "Positions in Å of the reacting groups and the atoms that hold them, with the vacuum along +z. The minima and saddles are r²SCAN+rVV10's. The slab is periodic in its plane, so two bonded atoms may be printed a cell apart.", "the path's start": "W49 3.04 15.15 10.15; W51 3.06 9.04 10.07; W56 -0.02 12.11 10.26; N57 1.49 13.61 10.08; W65 3.06 12.14 10.31; W72 -0.06 9.06 10.34; W73 4.59 13.60 11.97; W75 4.45 7.64 11.98; W77 -1.51 13.50 11.84; W80 1.62 10.63 11.87; N81 1.58 12.06 13.52; N82 3.12 15.18 12.38; N84 3.10 9.12 13.05; W89 4.48 10.48 12.08; W93 -1.73 10.46 12.07; W94 1.68 13.69 12.09; W96 1.61 7.81 12.15; H98 2.38 12.01 14.15; H100 0.73 12.04 14.07; H102 3.07 9.14 14.08", "the saddle": "W49 3.03 15.15 10.15; W51 3.04 9.06 10.02; W56 0.00 12.10 10.28; N57 1.48 13.57 10.06; W65 3.04 12.15 10.34; W72 -0.07 9.05 10.34; W73 4.58 13.59 11.98; W75 4.49 7.61 12.02; W77 -1.48 13.47 11.86; W80 1.62 10.51 11.88; N81 1.72 10.72 13.99; N82 3.21 15.26 12.41; N84 3.21 8.99 13.00; W89 4.43 10.47 12.08; W93 -1.74 10.49 12.08; W94 1.73 13.87 12.04; W96 1.62 7.77 12.15; H98 2.17 11.55 14.36; H100 0.90 10.51 14.54; H102 2.65 9.66 13.88", "the path's end": "W49 3.03 15.15 10.15; W51 3.03 9.04 10.18; W56 0.01 12.10 10.27; N57 1.48 13.59 10.06; W65 3.06 12.15 10.33; W72 -0.05 9.05 10.35; W73 4.56 13.60 11.98; W75 4.56 7.56 11.98; W77 -1.53 13.51 11.83; W80 1.50 10.66 11.89; N81 1.47 10.86 14.11; N82 3.18 15.26 12.41; N84 3.11 9.12 12.40; W89 4.58 10.58 12.08; W93 -1.66 10.48 12.08; W94 1.75 13.79 12.04; W96 1.59 7.68 12.12; H98 2.38 11.16 14.45; H100 0.78 11.55 14.39; H102 1.22 9.98 14.55"}, "notes_on_the_results": {"doubts": ["The program warned of the electronic state or energy of the lowest product (changed order).", "The program warned of the electronic state or energy of the surface before the step (unconfirmed state).", "The program warned of the electronic state or energy of the path's start (unconfirmed state).", "The program warned of the electronic state or energy of the saddle (unconfirmed state)."]}, "run_times": ["search for the lowest product with the learned potential PET-MAD and D3(BJ), 4 runs (98 to 102 atoms): 228 to 473 s each on 16 vCPUs (AMD EPYC, Intel Xeon).", "r²SCAN+rVV10 relaxation, with the learned potential PET-MAD choosing the steps (96 atoms): 339 s on 16 vCPUs (AMD EPYC 9755).", "r²SCAN+rVV10 single point, with a search for lower electronic states (96 atoms): 6,359 s on 16 vCPUs (Intel Xeon).", "r²SCAN+rVV10 relaxation of a molecule in the DFT code, with the learned potential PET-MAD choosing the steps, 4 runs (2 to 4 atoms): 11 to 32 s each on 8 vCPUs (AMD EPYC, AMD EPYC 9755).", "r²SCAN+rVV10 single point of a molecule in the DFT code, with a search for lower electronic states, 4 runs (2 to 4 atoms): 13 to 32 s each on 8 vCPUs (AMD EPYC, AMD EPYC 9755).", "r²SCAN+rVV10 relaxation, with the learned potential PET-MAD choosing the steps, 20 runs (98 to 102 atoms): 1,453 to 10,995 s each on 32 vCPUs (AMD EPYC 9755, Intel Xeon, Intel Xeon 6975P-C).", "r²SCAN+rVV10 single point, with a search for lower electronic states, 26 runs (98 to 102 atoms): 1,509 to 6,519 s each on 32 vCPUs (AMD EPYC, AMD EPYC 9755, Intel Xeon, Intel Xeon 6975P-C, Intel Xeon Platinum 8488C).", "relaxations with the learned potential PET-MAD and D3(BJ), 3 runs (98 to 102 atoms): 172 to 557 s each on 8 vCPUs (AMD EPYC).", "search for the step's paths with the learned potential PET-MAD and D3(BJ) (102 atoms): 577 s on 16 vCPUs (Intel Xeon).", "starts for a second search with the learned potential PET-MAD and D3(BJ) (102 atoms): 315 s on 8 vCPUs (AMD EPYC).", "searches for saddles and their ends with a learned potential, and not DFT (102 atoms): 15 s on one shared H100.", "single points on a second search's paths with the learned potential PET-MAD and D3(BJ) (102 atoms): 78 s on 4 vCPUs (AMD EPYC).", "r²SCAN+rVV10 search for saddles and their ends in the DFT code, with the learned potential PET-MAD choosing the steps (102 atoms): 9,845 s on 32 vCPUs (AMD EPYC).", "first guesses at the step's saddles with the learned potential PET-MAD and D3(BJ) (102 atoms): 333 s on 16 vCPUs (AMD EPYC).", "relaxations with a learned potential, and not DFT (98 atoms): 8 s on one shared H100.", "checks of the proposed structures with the learned potential PET-MAD and D3(BJ) (102 atoms): 54 s on 8 vCPUs (AMD EPYC).", "rev-vdW-DF2 single point, with a search for lower electronic states, 2 runs (98 to 102 atoms): 322 to 323 s each on 32 vCPUs (Intel Xeon 6975P-C).", "RPBE single point, with a search for lower electronic states, 2 runs (98 to 102 atoms): 534 to 679 s each on 32 vCPUs (AMD EPYC 9755).", "rev-vdW-DF2 single point of a molecule in the DFT code, with a search for lower electronic states (4 atoms): 12 s on 8 vCPUs (AMD EPYC).", "RPBE single point of a molecule in the DFT code, with a search for lower electronic states (4 atoms): 9 s on 8 vCPUs (AMD EPYC).", "rev-vdW-DF2 single points on 3 structures in the DFT code, with a search for lower electronic states, 2 runs (102 atoms): 1,253 to 1,530 s each on 32 vCPUs (AMD EPYC 9755).", "RPBE single points on 3 structures in the DFT code, with a search for lower electronic states, 2 runs (102 atoms): 1,750 to 2,198 s each on 32 vCPUs (AMD EPYC 9755, Intel Xeon 6975P-C).", "r²SCAN+rVV10 force constants by finite differences in the DFT code, 7 runs (98 to 102 atoms): 6,331 to 13,007 s each on 32 vCPUs (AMD EPYC 9755, Intel Xeon 6975P-C, Intel Xeon Platinum 8488C).", "r²SCAN+rVV10 force constants by finite differences in the DFT code (4 atoms): 50 s on 8 vCPUs (AMD EPYC).", "r²SCAN+rVV10 search for a saddle and its ends in the DFT code, with the learned potential PET-MAD choosing the steps (102 atoms): 9,267 s on 32 vCPUs (AMD EPYC 9755).", "r²SCAN+rVV10 chain of points between two minima in the DFT code, with the learned potential PET-MAD choosing the steps (102 atoms): 5,978 s on 32 vCPUs (AMD EPYC 9755)."]}